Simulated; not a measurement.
{"formula": "Ti6Bi2N", "space_group": "P-3m1", "property": "Bader charges", "method": {"name": "r²SCAN, with Bader's analysis of the density", "program": "our DFT code", "known_error": "In our tests on over 100 crystals, our DFT code's and VASP's mean charges of an element differed by 0.01 e in the median, and by about 0.3 e at most, in perchlorates, where our DFT code's match a calculation with all the electrons."}, "notes": ["A Bader charge is not an oxidation state: in a salt it's usually smaller, and in an alloy it also counts how the atoms share the space.", "Our own script averages the atoms' charges, and gives any maximum of the density on a bond between two like atoms of a non-metal or metalloid to those atoms.", "Electrons between the atoms, as in an electride, count as an atom's unless the density has a maximum there.", "The values leave out spin–orbit coupling."], "caution": "The crystal's structure or ground state is in some doubt; see the notes after the results.", "values": {"mean_charges_e": {"Ti": 0.83, "Bi": -1.5, "N": -1.96}, "mean_basin_volumes_Å3": {"Ti": 13.1, "Bi": 30.3, "N": 11.5}}, "structure": {"cell": {"a": 5.979, "c": 4.877}, "sites": [["Ti", "6i", 0.1587, 0.8413, 0.2614], ["Bi", "2d", "1/3", "2/3", 0.7584], ["N", "1a", 0, 0, 0]], "relaxed_in": "r²SCAN", "starting_structure": "a calculated one from the Alexandria database"}, "ground_state": {"method": "r²SCAN", "program": "our DFT code", "energy_above_hull_meV_per_atom": 64, "magnetic_order": "antiferromagnetic", "kind_of_order_is_decided_in_this_method": false}, "notes_on_the_results": {"notes": ["The remaining notes are on the crystal's structure and ground state.", "The magnetic order is undecided, since the lowest states are too close to rank with confidence. DFT often gives a metal weak moments that the real one lacks, so this one's may not be real.", "In its magnetic order, a distortion strains the crystal by up to 0.3%, which is averaged out in the structure that is given."]}, "run_times": {"this_property": ["Our DFT code, r²SCAN single point with Bader charges (9 atoms, 750 k-points, spin-polarised): 2.6 min on 16 vCPUs (AMD EPYC)."]}}